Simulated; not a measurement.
{"formula": "SnSbSe2Br", "space_group": "P2_1/m", "property": "relaxed structure and formation energy", "method": {"name": "r²SCAN+rVV10", "program": "dft", "known_error": "On crystals of molecules or chains in our tests, it missed measured formation enthalpies by 0.07 eV per atom and volumes by 3% on average. Its competing phases and elements may have used any of our builds. Put on one zero, their energies agreed within 0.13 meV per atom in nine of ten, but about one magnetic run in fifty ended in another state."}, "notes": ["DFT took every step of the relaxation. No distortion of lower symmetry was looked for, except any that an order of spins or orbitals brings, so the crystal may be unstable against one.", "The values with spin–orbit coupling rest on a further run, with no atom moved. All the others leave it out.", "The hull is built from a list of measured and predicted phases of these elements, in the same method. Most of those were relaxed by a learned potential and then loosely by DFT, which in a few left the potential's cell as it was.", "A label such as Se1 counts that element's sites, in the structure's order.", "Our list of phases has no other structure of this formula, so none was compared.", "Without spin–orbit coupling, a narrow gap in r²SCAN+rVV10 of a compound of Sb, Te, Hg or Tl can be too wide as well as too narrow."], "caution": "Some of these results are doubtful; see the notes after them.", "structure": {"cell": {"a": 8.462, "b": 4.105, "c": 8.693, "beta": 96.31}, "sites": [["Sn", "2e", -0.0518, 0.25, 0.2548], ["Sb", "2e", 0.6482, 0.25, 0.6364], ["Se", "2e", 0.1891, 0.25, 0.5012], ["Se", "2e", 0.8692, 0.25, 0.8665], ["Br", "2e", 0.5051, 0.25, 0.1945]], "relaxed_in": "r²SCAN+rVV10", "before_relaxation": {"source": "a calculated one from the Alexandria database", "space_group": "P2_1/m", "cell": {"a": 8.407, "b": 4.051, "c": 11.214, "beta": 107.04}, "sites": [["Sn", "2e", 0.0325, 0.25, 0.1653], ["Sb", "2e", 0.5367, 0.25, 0.6615], ["Se", "2e", 0.2878, 0.25, 0.4218], ["Se", "2e", 0.7882, 0.25, 0.9072], ["Br", "2e", 0.6573, 0.25, 0.2525]]}}, "values": {"formation_energy_eV_per_atom": -0.438, "energy_above_hull_meV_per_atom": 52, "cohesive_energy_eV_per_atom": 3.07, "band_gap_eV": 0.77, "gap_is_direct": true, "least_direct_gap_eV": 0.77, "density_g_per_cm3": 5.29, "volume_Å3_per_atom": 30.02, "magnetic_order": "none", "formation_energy_with_spin_orbit_eV_per_atom": -0.428, "band_gap_with_spin_orbit_eV": 0.73, "least_direct_gap_with_spin_orbit_eV": 0.74, "dimensions_of_bonding": 1, "is_polar": false, "nearest_neighbours_Å": {"Sb–Se": 2.58, "Sn–Se": 2.79, "Sb–Br": 2.91}, "neighbours": {"Sn": "6 Se (3 at 2.79 to 2.84 and 3 at 3.26 to 3.37 Å)", "Sb": "3 Se (1 at 2.58 and 2 at 2.81 Å) and 2 Br at 2.91 Å [SbSe₃Br₂ square pyramid]", "Se1": "3 Sn (1 at 2.79 and 2 at 3.26 Å) and 2 Sb at 2.81 Å", "Se2": "1 Sb at 2.58 Å and 3 Sn (2 at 2.84 and 1 at 3.37 Å)", "Br": "2 Sb at 2.91 Å (90° apart)"}, "shortest_distances_of_other_pairs_Å": {"Sn–Br": 3.73, "Sb–Sb": 3.85}, "lowest_mixture_of_other_formulas": [{"formula": "Sb2Se3", "space_group": "Pnma", "share_of_atoms": 0.5, "formation_energy_eV_per_atom": -0.289, "structure_is_from": "the Materials Project"}, {"formula": "SnBr2", "space_group": "Pnma", "share_of_atoms": 0.3, "formation_energy_eV_per_atom": -0.832, "structure_is_from": "the Materials Project"}, {"formula": "SnSe", "space_group": "Pnma", "share_of_atoms": 0.2, "formation_energy_eV_per_atom": -0.478, "structure_is_from": "the Materials Project"}], "energy_above_that_mixture_meV_per_atom": 52}, "notes_on_the_results": {"notes": ["The crystal's relaxation moved far from the starting structure.", "Through its 6 Se, Sn shares edges with 6 Sn and 3 Sb, and corners with 3 Sb. Through its 3 Se and 2 Br, Sb shares edges with 3 Sn and 2 Sb, and corners with 3 Sn.", "The strongest bonds, judged by their lengths, form chains, and the shortest contact between those is Sn–Se at 3.26 Å.", "Started from a learned potential's guess instead, DFT relaxes the crystal into another form, which isn't clearly lower.", "The formation energy is relative to grey Sn, rhombohedral Sb, trigonal Se and solid Br₂.", "No moments survive from a start with parallel spins.", "The band gap is direct, at the zone-boundary point k = (0.5, 0, −0.5). Here k is in the reciprocal axes of the conventional cell."]}, "run_times": {"relaxation_and_ground_state": ["The learned potential PET-MAD, first guess at the structure, which DFT may not use (10 atoms): 22 s on 4 vCPUs (Intel Xeon).", "r²SCAN+rVV10 single point, 3 runs (10 atoms): from 10 s (40 k-points) to 24 s (30 k-points, spin-polarised) on 4 vCPUs (Intel Xeon), summing to 57 s.", "r²SCAN+rVV10 relaxation, 4 runs (10 atoms): from 12 s (120 k-points, 2 steps) to 34 s (140 k-points, 6 steps) on 16 vCPUs (Intel Xeon), summing to 81 s.", "r²SCAN+rVV10 relaxation, 2 runs (10 atoms): 52 s (24 k-points, 9 steps) and 53 s (18 k-points, 20 steps) on 4 vCPUs (Intel Xeon).", "r²SCAN+rVV10 single point with band energies, 3 runs (10 atoms, 72 k-points): from 8 s (bands at 44 k-points) to 26 s (bands at 151 k-points) on 16 vCPUs (Intel Xeon), summing to 43 s.", "r²SCAN+rVV10+SOC single point with band energies (10 atoms, 40 k-points, bands at 16 k-points): 14 s on 16 vCPUs (Intel Xeon).", "Together these used 49 vCPU-minutes."]}}